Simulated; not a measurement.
{"material": "Pm-3m FeCo(110) on Pm-3m ErMg(100)", "family": "joints between two conductors", "design": {"substrate": "ErMg", "film": "FeCo", "fit": 1}, "method": "One abrupt interface between two stoichiometric slabs in vacuum, at 0 K, with the film strained to the substrate. Indices are on the axes of each space group's standard setting. Each crystal was relaxed beforehand in r²SCAN+rVV10 in VASP. The learned potential PET-MAD ranked its faces and endings, and with D3 chose the arrangement, and but for magnetic metals and some other magnets set the film's thinning and inner displacements and each slab's far face, which DFT holds as they are. r²SCAN+rVV10 in our DFT code (PAW, 480 eV, dipole correction) relaxed up to 6 Å on each side of the interface, and the same atoms of each slab alone, for up to three pairs of endings. The values are those of the pair with the highest work of separation less the cost of its two cuts, which is the potential's less what the bare slabs gain in DFT.", "check_against_measurements": {"summary": "The works were compared with published values for 30 pairs. The 6 pairs of solid elements, whose values rest on estimated surface energies, were 0.27 J/m² off (root mean square), but the 24 of a metal on a carbide, nitride or boride, mostly measured as liquid drops and then raised by 28% (the median by which the solid metals' calculated surface energies exceed their liquids' measured surface tensions), were 1.3 J/m² too high on average, and their differences hardly beat predicting none (1.15 against 1.26 J/m²). The work functions of 41 faces, nearly all of elements, were 0.31 eV off, and 0.11 eV too low on average. Works between other compounds, and the distance, are unchecked. About a fifth of the library was added after this comparison: most of its magnets, ordered alloys and semimetals, every crystal of over 24 atoms, and those with Pr, Nd or a noble gas.", "properties": {"work of separation": {"bar": "missed, with an error in a change of 1.18 J/m², against a bar of 0.45 and 1.44 for predicting no change", "least_change_taken_as_resolved": "1.45 J/m²"}, "contact potential": {"bar": "missed, with an error in a change of 0.41 eV, against a bar of 0.30 and 0.82 for predicting no change", "least_change_taken_as_resolved": "0.45 eV"}}}, "known_limit": "Where our DFT code holds a lanthanide's 4f shell in the core, it uses pslibrary's PAW files with an added f projector. That projector was set by agreement with VASP, so a repeat in VASP isn't wholly independent.", "warnings": ["The 4f electrons of Er are held in the core, as for a trivalent atom, by pslibrary's PAW files with an added f projector that was set by agreement with VASP.", "Nothing tests how far the two crystals would react in time, or whether this interface could be grown. Other faces, endings or oxygen contents can give very different values."], "substrate": {"formula": "ErMg", "space_group": "Pm-3m", "lattice_lengths_A": [3.749, 3.749, 3.749], "face": "(100)", "cells_in_the_ending": 1, "outer_planes_before_relaxing": "Er, Mg at 1.9 Å", "on_the_relaxed_bare_face": "each element's outermost atom lies at a depth of 0.0 Å for Er and 1.8 Å for Mg", "bare_work_function_eV": 3.09}, "film": {"formula": "FeCo", "space_group": "Pm-3m", "lattice_lengths_A": [2.828, 2.828, 2.828], "face": "(110)", "cells_in_the_ending": 1, "outer_planes_before_relaxing": "FeCo, FeCo at 2.0 Å", "on_the_relaxed_bare_face": "each element's outermost atom lies at a depth of 0.0 Å for Fe and 0.1 Å for Co", "note": "The lattice lengths are the unstrained crystal's, and the bare levels the strained film's.", "bare_work_function_eV": 4.96}, "fit": "6 cells of FeCo(110) on 5 of ErMg(100), with [001] along [012], in 70.3 Å² and 112 atoms; the film is strained by +4.8% and −1.2% in the plane and −2.0% along its normal", "values": {"work_of_separation_J_per_m2": 3.22, "shortest_distance_across_A": 2.53, "contact_potential_eV": 1.87}, "standard_errors": {}, "definitions": {"work_of_separation_J_per_m2": "The energy to part the interface into two relaxed slabs, with the film still strained.", "shortest_distance_across_A": "The shortest distance between an atom of the substrate and one of the film.", "contact_potential_eV": "The film's work function less the substrate's, on the bare faces that join."}, "search": ["the learned potential PET-MAD, with D3's dispersion, relaxed 32 placings of 2 pairs of endings, and has a work of separation of 3.21 J/m² for this one", "ErMg ends, before relaxing and in one cell of its face, in Er, Mg at 1.9 Å", "FeCo ends, before relaxing and in one cell of its face, in FeCo, FeCo at 2.0 Å", "the potential has no spin, and was given Y in place of Er, Cr in place of Fe and Ni in place of Co", "in the search, ferromagnetic FeCo kept its bulk's structure throughout"], "other_endings": ["in the same DFT with ErMg ending in Mg, Er at 1.9 Å, which ranks 1.10 J/m² behind: contact potential +1.38 eV and work of separation 2.17 J/m², with a bare work function of 3.58 eV for ErMg and Co–Mg nearest across (its joined cell's furthest atom, of Mg, moved 0.75 Å; less sure, for an unsettled relaxation)"], "bonding": "shortest distance across 2.53 Å (Fe–Er, the film's atom first); contacts within 1.17 times their covalent radii and 0.7 Å of both atoms' shortest: Fe–Er 11.4 per nm² at 2.53–3.28 Å, Co–Er 8.5 per nm² at 2.55–2.96 Å", "structure": {"cell_A": [[3.749, 7.497, 0.0], [-7.497, 3.749, 0.0], [0.0, 0.0, 40.32]], "symbols": "Mg Er Mg Er Mg Er Mg Er Mg Er Mg Er Mg Er Mg Er Mg Er Mg Er Mg Er Mg Er Mg Er Mg Er Mg Er Mg Er Mg Er Mg Er Mg Er Mg Er Fe Co Fe Co Fe Co Fe Co Fe Co Fe Co Fe Co Fe Co Fe Co Fe Co Fe Co Fe Co Fe Co Fe Co Fe Co Fe Co Fe Co Fe Co Fe Co Fe Co Fe Co Fe Co Fe Co Fe Co Fe Co Fe Co Fe Co Fe Co Fe Co Fe Co Fe Co Fe Co Fe Co Fe Co Fe Co Fe Co", "substrate_atoms": 40, "positions_from_the_learned_potential_A": [[-1.87, 5.62, 7.29], [-3.75, 3.75, 9.27], [-1.87, 5.62, 11.22], [-3.75, 3.75, 13.12], [-1.87, 5.62, 14.99], [-3.75, 3.75, 16.94], [-1.88, 5.68, 18.82], [-3.74, 3.76, 20.81], [-1.87, 9.37, 7.29], [-3.75, 7.5, 9.27], [-1.87, 9.37, 11.22], [-3.75, 7.5, 13.12], [-1.87, 9.37, 14.99], [-3.76, 7.5, 16.89], [-1.85, 9.31, 18.82], [-3.83, 7.51, 20.89], [-5.62, 5.62, 7.29], [3.75, 7.5, 9.27], [-5.62, 5.62, 11.22], [0.0, 0.0, 13.12], [-5.62, 5.62, 14.99], [-3.74, 11.23, 16.91], [-5.62, 5.65, 18.77], [-7.42, 3.77, 20.86], [1.87, 5.62, 7.29], [-0.0, 3.75, 9.27], [1.88, 5.62, 11.22], [-0.0, 3.75, 13.12], [1.87, 5.62, 14.99], [-0.02, 3.76, 16.91], [1.87, 5.62, 18.8], [-0.08, 3.7, 20.86], [-1.87, 1.87, 7.29], [-0.0, 7.5, 9.27], [-1.87, 1.87, 11.22], [-0.0, 7.5, 13.12], [-1.87, 1.87, 14.99], [0.0, 7.49, 16.89], [-1.87, 1.84, 18.77], [0.09, 7.47, 20.9], [-4.37, 7.13, 33.03], [0.63, 3.07, 33.03], [1.25, 4.31, 31.07], [-4.99, 5.88, 31.07], [-4.37, 7.13, 29.11], [0.63, 3.07, 29.11], [1.25, 4.31, 27.15], [-4.99, 5.88, 27.15], [-4.37, 7.13, 25.19], [0.63, 3.07, 25.19], [1.25, 4.31, 23.23], [-4.99, 5.88, 23.23], [-0.62, 5.25, 33.03], [-3.12, 4.94, 33.03], [-2.49, 6.19, 31.07], [-1.24, 4.0, 31.07], [-0.62, 5.25, 29.11], [-3.12, 4.94, 29.11], [-2.49, 6.19, 27.15], [-1.24, 4.0, 27.15], [-0.62, 5.25, 25.19], [-3.12, 4.94, 25.19], [-2.49, 6.19, 23.23], [-1.24, 4.0, 23.23], [-5.62, 4.63, 33.03], [-0.62, 0.57, 33.03], [0.0, 1.82, 31.07], [-6.24, 3.38, 31.07], [-5.62, 4.63, 29.11], [-0.62, 0.57, 29.11], [0.0, 1.82, 27.15], [-6.24, 3.38, 27.15], [-5.62, 4.63, 25.19], [-0.62, 0.57, 25.19], [0.0, 1.82, 23.23], [-6.24, 3.38, 23.23], [-1.87, 2.75, 33.03], [-4.37, 2.44, 33.03], [-3.74, 3.69, 31.07], [-2.49, 1.5, 31.07], [-1.87, 2.75, 29.11], [-4.37, 2.44, 29.11], [-3.74, 3.69, 27.15], [-2.49, 1.5, 27.15], [-1.87, 2.75, 25.19], [-4.37, 2.44, 25.19], [-3.74, 3.69, 23.23], [-2.49, 1.5, 23.23], [-3.12, 9.63, 33.03], [1.88, 5.56, 33.03], [2.5, 6.81, 31.07], [-3.74, 8.38, 31.07], [-3.12, 9.63, 29.11], [1.88, 5.56, 29.11], [2.5, 6.81, 27.15], [-3.74, 8.38, 27.15], [-3.12, 9.63, 25.19], [1.88, 5.56, 25.19], [2.5, 6.81, 23.23], [-3.74, 8.38, 23.23], [0.63, 7.75, 33.03], [-1.87, 7.44, 33.03], [-1.24, 8.69, 31.07], [0.0, 6.5, 31.07], [0.63, 7.75, 29.11], [-1.87, 7.44, 29.11], [-1.24, 8.69, 27.15], [0.0, 6.5, 27.15], [0.63, 7.75, 25.19], [-1.87, 7.44, 25.19], [-1.24, 8.69, 23.23], [0.0, 6.5, 23.23]], "relaxed_positions_A": [[-1.87, 5.62, 7.29], [-3.75, 3.75, 9.27], [-1.87, 5.62, 11.22], [-3.75, 3.75, 13.12], [-1.87, 5.62, 14.99], [-3.75, 3.75, 16.84], [-1.91, 5.71, 18.66], [-3.75, 3.79, 20.61], [-1.87, 9.37, 7.29], [-3.75, 7.5, 9.27], [-1.87, 9.37, 11.22], [-3.75, 7.5, 13.12], [-1.87, 9.37, 14.99], [-3.75, 7.51, 16.78], [-1.83, 9.29, 18.65], [-3.89, 7.55, 20.65], [-5.62, 5.62, 7.29], [3.75, 7.5, 9.27], [-5.62, 5.62, 11.22], [0.0, 0.0, 13.12], [-5.62, 5.62, 14.99], [-3.73, 11.24, 16.83], [-5.62, 5.68, 18.61], [-7.37, 3.74, 20.56], [1.87, 5.62, 7.29], [-0.0, 3.75, 9.27], [1.88, 5.62, 11.22], [0.0, 3.75, 13.12], [1.87, 5.62, 14.99], [-0.03, 3.76, 16.83], [1.87, 5.62, 18.6], [-0.14, 3.74, 20.58], [-1.87, 1.87, 7.29], [-0.0, 7.5, 9.27], [-1.87, 1.87, 11.22], [0.0, 7.5, 13.12], [-1.87, 1.87, 14.99], [0.01, 7.48, 16.78], [-1.89, 1.83, 18.61], [0.15, 7.44, 20.65], [-4.37, 7.11, 32.81], [0.62, 3.05, 32.81], [1.25, 4.3, 30.85], [-5.0, 5.86, 30.85], [-4.37, 7.11, 28.89], [0.62, 3.05, 28.89], [1.25, 4.29, 26.9], [-4.99, 5.86, 26.9], [-4.37, 7.08, 24.88], [0.63, 3.05, 24.9], [1.32, 4.35, 22.91], [-4.99, 5.85, 22.81], [-0.62, 5.24, 32.81], [-3.12, 4.92, 32.81], [-2.5, 6.17, 30.85], [-1.25, 3.99, 30.85], [-0.62, 5.24, 28.89], [-3.12, 4.92, 28.89], [-2.49, 6.18, 26.9], [-1.25, 3.98, 26.91], [-0.63, 5.23, 24.94], [-3.12, 4.95, 24.94], [-2.42, 6.13, 22.76], [-1.25, 3.97, 23.02], [-5.62, 4.61, 32.81], [-0.62, 0.55, 32.81], [-0.0, 1.8, 30.85], [-6.25, 3.36, 30.85], [-5.62, 4.61, 28.89], [-0.62, 0.55, 28.89], [0.0, 1.8, 26.89], [-6.24, 3.37, 26.91], [-5.63, 4.63, 24.89], [-0.63, 0.55, 24.9], [0.0, 1.81, 22.88], [-6.24, 3.37, 23.0], [-1.87, 2.74, 32.81], [-4.37, 2.42, 32.81], [-3.75, 3.67, 30.85], [-2.5, 1.49, 30.85], [-1.87, 2.74, 28.89], [-4.37, 2.42, 28.89], [-3.74, 3.67, 26.91], [-2.5, 1.48, 26.9], [-1.87, 2.71, 24.9], [-4.38, 2.39, 24.95], [-3.74, 3.65, 23.13], [-2.49, 1.5, 22.83], [-3.12, 9.61, 32.81], [1.87, 5.55, 32.81], [2.5, 6.8, 30.85], [-3.75, 8.36, 30.85], [-3.12, 9.61, 28.89], [1.87, 5.55, 28.89], [2.5, 6.8, 26.9], [-3.75, 8.35, 26.9], [-3.11, 9.62, 24.94], [1.88, 5.55, 24.92], [2.45, 6.74, 22.89], [-3.73, 8.4, 23.05], [0.62, 7.74, 32.81], [-1.87, 7.42, 32.81], [-1.25, 8.67, 30.85], [-0.0, 6.49, 30.85], [0.62, 7.74, 28.89], [-1.87, 7.42, 28.89], [-1.25, 8.66, 26.9], [0.01, 6.49, 26.9], [0.63, 7.75, 24.88], [-1.87, 7.42, 24.88], [-1.32, 8.7, 22.81], [-0.01, 6.44, 23.03]], "largest_force_eV_per_A": 0.062}, "run_times": ["structure search with the learned potential PET-MAD and D3 (112 atoms): 110 s on 16 vCPUs (AMD EPYC).", "r²SCAN+rVV10 relaxation of a slab in our DFT code, 3 runs (112 atoms): 4,015 to 11,241 s each on 16 vCPUs (AMD EPYC, Intel Xeon).", "r²SCAN+rVV10 relaxation of a slab in our DFT code, 5 runs (40 to 112 atoms): 28 to 3,899 s each on 16 vCPUs (AMD EPYC, Intel Xeon).", "r²SCAN+rVV10 single point of a slab in our DFT code, 2 runs (112 atoms): 1,592 to 1,998 s each on 60 vCPUs (AMD EPYC, Intel Xeon).", "r²SCAN+rVV10 single point of a slab in our DFT code, 3 runs (40 to 72 atoms): 17 to 224 s each on 16 vCPUs (AMD EPYC).", "r²SCAN+rVV10 single point of a slab in our DFT code, with no result as it stopped with an error, 4 runs: 959 to 1,543 s each on 16 vCPUs (AMD EPYC)."]}